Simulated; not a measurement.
{"formula": "CrFe2Ni9", "space_group": "P4/mmm", "property": "Bader charges", "method": {"name": "r²SCAN, with Bader's analysis of the density", "program": "our DFT code", "known_error": "In our tests on over 100 crystals, our DFT code's and VASP's mean charges of an element differed by 0.01 e in the median, and by about 0.3 e at most, in perchlorates, where our DFT code's match a calculation with all the electrons."}, "notes": ["Sites are numbered by element in the order of the structure's list, and are given only where an element's atoms differ by 0.05 e or more.", "A Bader charge is not an oxidation state: in a salt it's usually smaller, and in an alloy it also counts how the atoms share the space.", "Our own script averages the atoms' charges, and gives any maximum of the density on a bond between two like atoms of a non-metal or metalloid to those atoms.", "Electrons between the atoms, as in an electride, count as an atom's unless the density has a maximum there.", "The remaining notes are on the crystal's structure and ground state.", "r²SCAN puts the magnetic metals Cr, Fe and Co too low in energy beside many of their compounds, so one that has been made can seem unstable, most of all where that element is among its competing phases.", "r²SCAN can give a metal moments that are too large, or that the real one lacks, and can choose the wrong order."], "structure": {"cell": {"a": 3.527, "c": 10.562}, "sites": [["Cr", "1a", 0, 0, 0], ["Fe", "2g", 0, 0, 0.3336], ["Ni", "1c", 0.5, 0.5, 0], ["Ni", "2e", 0, 0.5, 0.5], ["Ni", "2h", 0.5, 0.5, 0.3352], ["Ni", "4i", 0, 0.5, 0.1708]], "relaxed_in": "r²SCAN", "starting_structure": "a calculated one from the Alexandria database"}, "values": {"mean_charges_e": {"Cr": 0.82, "Fe": 0.52, "Ni": -0.21}, "charges_of_unlike_sites_e": {"Ni1": -0.29, "Ni2": -0.17, "Ni3": -0.17, "Ni4": -0.22}, "mean_basin_volumes_Å3": {"Cr": 9.8, "Fe": 10.1, "Ni": 11.3}}, "ground_state": {"method": "r²SCAN", "program": "our DFT code", "energy_above_hull_meV_per_atom": 11, "magnetic_order": "ferromagnetic"}, "run_times": {"this_property": ["Our DFT code, r²SCAN single point with Bader charges (12 atoms, 726 k-points, spin-polarised): 55 s on 16 vCPUs (AMD EPYC)."]}}